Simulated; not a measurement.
{"formula": "NaBa2NpO6", "space_group": "Fm-3m", "property": "band gap", "method": {"name": "HSE06, without phonons or spin–orbit coupling, but for the values that name the coupling", "program": "dft", "known_error": "In our three tests on gaps that end in an empty f level, HSE06 without spin–orbit coupling lay 0 to 1.1 eV above the measured optical gap."}, "notes": ["HSE06's band edges were sought on its k-mesh, at points where the ground state's bands lie at or near their edges, and where its own levels pointed to a narrower gap. So a place that symmetry doesn't fix is usually taken from those bands, and is only rough.", "The change that spin–orbit coupling makes to the gap is from HSE06 made self-consistent with it.", "Coordinates of k are in the reciprocal axes of the conventional cell."], "values": {"band_gap_eV": 3.15, "gap_type": "direct", "valence_top_at": "near k = (0.59, 0.59, 0)", "conduction_bottom_at": "near k = (0.59, 0.59, 0)", "least_direct_gap_eV": 3.15, "band_gap_with_spin_orbit_eV": 2.77, "least_direct_gap_with_spin_orbit_eV": 2.77}, "structure": {"cell": {"a": 8.555}, "sites": [["Na", "4a", 0, 0, 0], ["Ba", "8c", 0.25, 0.25, 0.25], ["Np", "4b", 0.5, 0.5, 0.5], ["O", "24e", 0.2657, 0, 0]], "relaxed_in": "r²SCAN", "starting_structure": "a guess, made by putting other elements into another crystal's structure, and relaxing or resizing it with learned potentials"}, "ground_state": {"method": "r²SCAN", "program": "dft", "energy_above_hull_meV_per_atom": 0, "band_gap_eV": 1.35, "band_gap_with_spin_orbit_eV": 1.0, "magnetic_order": "none"}, "notes_on_the_results": {"notes": ["The conduction bands are as low at L, to within 0.01 eV."]}, "run_times": {"this_property": ["HSE06 single point with band energies, 2 runs (10 atoms): 17 s (3×3×3 k-mesh, bands at 3 k-points) and 57 s (5×5×5 k-mesh, bands at 7 k-points) on 16 vCPUs.", "HSE06+SOC single point with band energies (10 atoms, 3×3×3 k-mesh, bands at 3 k-points): 72 s on 16 vCPUs (Intel Xeon).", "Together these used 39 vCPU-minutes."]}}